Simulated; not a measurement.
{"formula": "InAsS4", "space_group": "I-4", "property": "point defect", "of": {"defect": "interstitial S"}, "method": {"name": "r²SCAN+rVV10 supercell at one k-point, searched from several starting structures in PBEsol, corrected for its size, and set against HSE06's band edges", "program": "VASP 6.6.1, with our DFT code for the band edges and the permittivity, and pydefect 0.10.1 for the correction"}, "notes": ["Charges from +2 to −2 were calculated, in a supercell of 48 atoms whose images lie 11.4 Å apart. There, at one mean-value k-point, away from Γ, VASP relaxed 16 defect structures with PBEsol, and then, with r²SCAN+rVV10, the best at each charge that the defect held. A relaxation stops, often at its first step in the second functional, once it is predicted to gain under 4 meV more in the first or 8 meV in the second, and that gain is counted. One that runs out of steps may have up to 50 meV left. The size correction (after Kumagai and Oba) uses a static permittivity of 8.3 to 10.5 by axis.", "Each charge's spin was chosen at a k-point that splits degenerate levels, and in PBEsol unless another came close there, so a higher one may be the true one. Only its likeliest places were calculated, so a lower one may have been missed. Only the nearest neighbours are listed, so longer bonds may be left out.", "The remaining notes are on the crystal's structure and ground state.", "The gap in r²SCAN+rVV10 is typically 20 to 30% too narrow, by our tests."], "caution": "Some of these results are doubtful; see the notes after them.", "values": {"stable_charges": null, "transition_levels": null, "formation_energy_with_fermi_level_at_valence_band_top_eV": null, "formation_energy_with_fermi_level_in_mid_gap_eV": null}, "structure": {"cell": {"a": 5.703, "c": 9.33}, "sites": [["In", "2a", 0, 0, 0], ["As", "2c", 0, 0.5, 0.25], ["S", "8g", 0.2063, 0.2518, 0.3744]], "relaxed_in": "r²SCAN+rVV10", "starting_structure": "a calculated one from the Alexandria database"}, "ground_state": {"method": "r²SCAN+rVV10", "program": "our DFT code", "energy_above_hull_meV_per_atom": 84, "magnetic_order": "none"}, "notes_on_the_results": {"notes": ["The band edges are HSE06's, by our DFT code, 2.9 eV apart. Aligned by the mean electrostatic potential, HSE06's valence-band top lies 0.43 eV below r²SCAN+rVV10's, and its conduction-band bottom 0.36 eV above r²SCAN+rVV10's, whose gap is 2.15 eV with the supercell's settings. Unless it is said below, a deep level stays put while those edges move, so its depth changes by that edge's shift.", "The defect's levels aren't settled, since at a charge of −2 the whole cell rearranged. Started from the same rearrangement, the perfect supercell gains nothing that matters in PBEsol, so the rearrangement is the defect's own, and reaches too far for this cell.", "The study goes on without counting those runs of the defect, so none of the numbers below is settled. As the Fermi level rises through the gap, the defect's charge goes from +2 to 0. (+2/0) lies 0.82 eV above the valence-band top and 2.11 eV below the conduction-band bottom. It takes more than one electron at once (negative U), and there the charge +1 lies 0.17 eV higher.", "At a charge of 0, it has 1 S at 2.04 Å and 1 In at 2.47 Å. At a charge of +2, it has 2 S at 1.99 to 2.13 Å, and one In atom has moved 1.2 Å away from it.", "Formation energy, not settled: 0.83 eV with the Fermi level in mid-gap (−0.81 eV at the valence-band top and 0.83 eV at the conduction-band bottom), under the conditions of growth that favour the defect most, with a chemical potential, counted from the element at 0 K, of 0.00 eV for S, in equilibrium with elemental S. Where the energy is below zero, the defect would form until it had moved the Fermi level. These energies put the crystal 84 meV per atom above its competing phases of other formulas, so it is taken as level with them, which narrows the chemical potentials' range or fixes them.", "At a charge of +2 the defect can capture an electron from the conduction-band bottom, which frees 1.94 eV. Its luminescence isn't settled, since its levels aren't, so these numbers are only for information. The atoms then rearrange, by 34.1 amu^½ Å in mass-weighted distance, and give 1.15 eV to phonons, so the emission peaks at 0.80 eV. Of that relaxation, 0.12 eV is the correction for the cell's size, mostly for the ions' polarisation beyond it. The motion and its forces are only those within the cell. An atom moves by 1.5 Å or more, so that distance is too long if a like site lies nearer. By the forces that set off that motion, the phonons' mean energy is 15 meV, and so the Huang–Rhys factor is 77. That makes the band 0.31 eV wide at half its height in the cold, and 0.58 eV at 300 K. The two states' parabolas cross 0.14 eV up, which is the classical barrier to capture without light. Any error in HSE06's gap passes into these energies. This capture is at the level (+2/+1), 0.99 eV above the valence-band top and 1.94 eV below the conduction-band bottom. That isn't among the levels above, since the state at a charge of +1 misses being stable by 0.17 eV where it comes nearest. In that state, with one unpaired electron and 58% of the atoms' spin on two S, it has 1 S at 1.96 Å.", "At a charge of +2 and −2 at least one starting structure didn't settle, or rearranged the whole cell, and is left out.", "These further numbers aren't settled. Another state at a charge of −2 isn't counted, since the whole cell rearranged. If it is counted, then by r²SCAN+rVV10's own states, at +2, +1, 0, −1 and −2, (0/−2) lies 0.47 eV below the conduction-band bottom."], "on_the_method": {"known_error": "This sort of defect wasn't checked systematically, but donors' levels deeper than 0.1 eV were 0.4 eV from measured ones on average, and anion vacancies' 0.6 eV; formation energies were 0.5 eV off for Schottky and Frenkel pairs, nearly all in halides, and a like calculation of neutral oxygen vacancies was 0.8 eV off."}}, "run_times": {"this_property": ["Our DFT code, r²SCAN single point, 2 runs (6 atoms): 6 s (4×4×4 k-mesh) and 8 s (245 k-points) on 4 vCPUs.", "Our DFT code, r²SCAN single point with band energies, 2 runs (6 atoms, 4×4×4 k-mesh): 6 s (bands at 18 k-points) and 12 s (bands at 81 k-points) on 4 vCPUs (Intel Xeon 6975P-C).", "Our DFT code, HSE06 single point with band energies (6 atoms, 4×4×4 k-mesh, bands at 2 k-points): 19 s on 16 vCPUs (AMD EPYC).", "Our DFT code, r²SCAN single point with band energies (6 atoms, 5×5×5 k-mesh, bands at 4 k-points): 7 s on 4 vCPUs (AMD EPYC).", "Our DFT code, r²SCAN DFPT Γ-point phonons, permittivity and Born charges with their ground state (6 atoms, 5×5×5 k-mesh, further k-points of its own for the field's response): 26 s on 4 vCPUs (Intel Xeon 6975P-C).", "pydefect, finite-size charge corrections, 18 runs: 2 to 3 s each on 4 vCPUs (AMD EPYC), summing to 48 s.", "Its runs, timed or not, include those on the perfect crystal, and any on an element, but not those behind its hull of competing phases."]}}